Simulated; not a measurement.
{"series": "A metal's adatom takes a ligand from the terrace and desorbs (the metal and its face: Nb on Nb(110); the element that it takes: F; its other ligands, which are O atoms: 0; the atoms of that element on the cell's terrace: 4)", "what_changes": "the atoms of that element that it already has", "about": "These values are gathered from the members' own records, and the series may have further members that aren't given here. A pair of members is compared in the methods that have both. The methods disagree on it if two put it in opposite orders, each by more than any stated margin, and it's otherwise too close to tell if one is within that margin. Signs are counted likewise. A percentage is null where the mean size is within the margin. Agreement between methods doesn't show that they're right.", "quantities": [{"quantity": "the barrier to the ligand's uptake, from the lowest earlier minimum, in eV", "methods_and_checks": ["Plane-wave PAW DFT on slabs in the DFT code, with no zero-point terms. A learned potential proposed the structures, r²SCAN+rVV10 converged them, and any other method is a single point on those. This sort of step hasn't been checked against measurements. In a related check of 14 measured bonds of H, O, Cl and I atoms to metals, r²SCAN+rVV10 overbound by a mean 12% (28% in the four with a halogen), where RPBE erred by 5%. RPBE has no dispersion term, so can put a state that dispersion binds, as it does a large adsorbed molecule, far too high. The methods' agreement is therefore also counted without it. Each member's path starts from just one arrangement. So a difference of several tenths of an eV, or as much as a barrier itself, may only reflect the side from which the ligand comes, or a missed path."], "members": [{"member": "1", "note": "Its own record lists a doubt. It counts from a form of the surface 0.10 eV below the prepared one. The barrier's saddle is that of the approach across the terrace, with the new bond's atoms still 5.3 Å apart. The new bond forms over another saddle than the barrier's, which r²SCAN+rVV10 puts at +0.50 eV from the surface before the step.", "r²SCAN+rVV10": 0.55, "rev-vdW-DF2": 0.46, "RPBE": 0.45}, {"member": "2", "note": "Its own record lists a doubt. It counts from a form of the surface 0.11 eV below the prepared one. The barrier counts from before a move of 1.9 Å to the path's start, whose own saddle wasn't located. ", "r²SCAN+rVV10": 0.85, "rev-vdW-DF2": 0.8, "RPBE": 0.79}, {"member": "3", "note": "Its own record lists a doubt. It counts from a form of the surface 0.16 eV below the prepared one. The barrier's saddle is that of the approach across the terrace, with the new bond's atoms still 4.0 Å apart. The new bond forms over another saddle than the barrier's, which r²SCAN+rVV10 puts at +0.43 eV from the surface before the step.", "r²SCAN+rVV10": 0.5, "rev-vdW-DF2": 0.39, "RPBE": 0.4}, {"member": "4", "note": "The path rises with no saddle."}], "agreement": {"margin": 0.03, "all methods but RPBE": {"on_each_member's_sign": {"agree": 3, "disagree": 0}, "on_each_pair's_order": {"agree": 3, "disagree": 0}}, "all methods": {"on_each_member's_sign": {"agree": 3, "disagree": 0}, "on_each_pair's_order": {"agree": 3, "disagree": 0}}, "rev-vdW-DF2 against r²SCAN+rVV10": {"on_each_member's_sign": {"agree": 3, "disagree": 0}, "on_each_pair's_order": {"agree": 3, "disagree": 0}, "mean_difference": -0.0833, "mean_absolute_difference_as_percent_of_the_mean_size": 13.2, "mean_absolute_difference_in_changes_between_members_as_percent_of_their_mean_size": 17.1}, "RPBE against r²SCAN+rVV10": {"on_each_member's_sign": {"agree": 3, "disagree": 0}, "on_each_pair's_order": {"agree": 3, "disagree": 0}, "mean_difference": -0.0867, "mean_absolute_difference_as_percent_of_the_mean_size": 13.7, "mean_absolute_difference_in_changes_between_members_as_percent_of_their_mean_size": 11.4}}}, {"quantity": "the reaction energy of the ligand's uptake, to the lowest adsorbed product found, in eV", "methods_and_checks": ["Plane-wave PAW DFT on slabs in the DFT code, with no zero-point terms. A learned potential proposed the structures, r²SCAN+rVV10 converged them, and any other method is a single point on those. This sort of step hasn't been checked against measurements. In a related check of 14 measured bonds of H, O, Cl and I atoms to metals, r²SCAN+rVV10 overbound by a mean 12% (28% in the four with a halogen), where RPBE erred by 5%. RPBE has no dispersion term, so can put a state that dispersion binds, as it does a large adsorbed molecule, far too high. The methods' agreement is therefore also counted without it."], "members": [{"member": "1", "note": "Its own record lists a doubt. It counts from a form of the surface 0.10 eV below the prepared one.", "r²SCAN+rVV10": -0.23, "rev-vdW-DF2": -0.34, "RPBE": -0.41}, {"member": "2", "note": "Its own record lists a doubt. It counts from a form of the surface 0.11 eV below the prepared one.", "r²SCAN+rVV10": 0.76, "rev-vdW-DF2": 0.68, "RPBE": 0.63}, {"member": "3", "note": "Its own record lists a doubt. It counts from a form of the surface 0.16 eV below the prepared one.", "r²SCAN+rVV10": 0.05, "rev-vdW-DF2": -0.06, "RPBE": -0.1}, {"member": "4", "r²SCAN+rVV10": 0.73, "rev-vdW-DF2": 0.78}]}, {"quantity": "the desorption energy of the lowest adsorbed product found, in eV", "methods_and_checks": ["Plane-wave PAW DFT on slabs in the DFT code, with no zero-point terms. A learned potential proposed the structures, r²SCAN+rVV10 converged them, and any other method is a single point on those. This sort of step hasn't been checked against measurements. In a related check of 14 measured bonds of H, O, Cl and I atoms to metals, r²SCAN+rVV10 overbound by a mean 12% (28% in the four with a halogen), where RPBE erred by 5%. RPBE has no dispersion term, so can put a state that dispersion binds, as it does a large adsorbed molecule, far too high. The methods' agreement is therefore also counted without it."], "members": [{"member": "1", "note": "Its own record lists a doubt.", "r²SCAN+rVV10": 4.55, "rev-vdW-DF2": 4.52, "RPBE": 3.46}, {"member": "2", "note": "Its own record lists a doubt.", "r²SCAN+rVV10": 3.92, "rev-vdW-DF2": 3.63, "RPBE": 2.39}, {"member": "3", "note": "Its own record lists a doubt.", "r²SCAN+rVV10": 3.87, "rev-vdW-DF2": 3.43, "RPBE": 2.02}, {"member": "4", "r²SCAN+rVV10": 3.43, "rev-vdW-DF2": 2.65}]}, {"quantity": "the reaction energy, to the product in the gas, in eV", "methods_and_checks": ["Plane-wave PAW DFT on slabs in the DFT code, with no zero-point terms. A learned potential proposed the structures, r²SCAN+rVV10 converged them, and any other method is a single point on those. This sort of step hasn't been checked against measurements. In a related check of 14 measured bonds of H, O, Cl and I atoms to metals, r²SCAN+rVV10 overbound by a mean 12% (28% in the four with a halogen), where RPBE erred by 5%. RPBE has no dispersion term, so can put a state that dispersion binds, as it does a large adsorbed molecule, far too high. The methods' agreement is therefore also counted without it."], "members": [{"member": "1", "note": "Its own record lists a doubt. It counts from a form of the surface 0.10 eV below the prepared one.", "r²SCAN+rVV10": 4.32, "rev-vdW-DF2": 4.18, "RPBE": 3.05}, {"member": "2", "note": "Its own record lists a doubt. It counts from a form of the surface 0.11 eV below the prepared one.", "r²SCAN+rVV10": 4.68, "rev-vdW-DF2": 4.31, "RPBE": 3.02}, {"member": "3", "note": "Its own record lists a doubt. It counts from a form of the surface 0.16 eV below the prepared one.", "r²SCAN+rVV10": 3.92, "rev-vdW-DF2": 3.37, "RPBE": 1.92}, {"member": "4", "r²SCAN+rVV10": 4.16, "rev-vdW-DF2": 3.43, "RPBE": 2.1}], "agreement": {"margin": 0.03, "all methods but RPBE": {"on_each_member's_sign": {"agree": 4, "disagree": 0}, "on_each_pair's_order": {"agree": 6, "disagree": 0}}, "all methods": {"on_each_member's_sign": {"agree": 4, "disagree": 0}, "on_each_pair's_order": {"agree": 5, "disagree": 0, "too_close_to_tell": 1}}, "rev-vdW-DF2 against r²SCAN+rVV10": {"on_each_member's_sign": {"agree": 4, "disagree": 0}, "on_each_pair's_order": {"agree": 6, "disagree": 0}, "mean_difference": -0.448, "mean_absolute_difference_as_percent_of_the_mean_size": 10.5, "mean_absolute_difference_in_changes_between_members_as_percent_of_their_mean_size": 79.9}, "RPBE against r²SCAN+rVV10": {"on_each_member's_sign": {"agree": 4, "disagree": 0}, "on_each_pair's_order": {"agree": 5, "disagree": 0, "too_close_to_tell": 1}, "mean_difference": -1.75, "mean_absolute_difference_as_percent_of_the_mean_size": 40.9, "mean_absolute_difference_in_changes_between_members_as_percent_of_their_mean_size": 111.1}}}]}